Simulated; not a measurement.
{"formula": "CmPd3", "space_group": "Pm-3m", "property": "Bader charges", "method": {"name": "r²SCAN, with Bader's analysis of the density", "program": "our DFT code", "known_error": "In our tests on over 100 crystals, our DFT code's and VASP's mean charges of an element differed by 0.01 e in the median, and by about 0.3 e at most, in perchlorates, where our DFT code's match a calculation with all the electrons."}, "notes": ["A Bader charge is not an oxidation state: in a salt it's usually smaller, and in an alloy it also counts how the atoms share the space.", "Our own script averages the atoms' charges, and gives any maximum of the density on a bond between two like atoms of a non-metal or metalloid to those atoms.", "Electrons between the atoms, as in an electride, count as an atom's unless the density has a maximum there.", "The values leave out spin–orbit coupling.", "The remaining notes are on the crystal's structure and ground state.", "Nearly all the compounds of Cm from which the hull is built are copies of like elements' compounds, so a missing competing phase is likelier than usual.", "r²SCAN can choose the wrong magnetic order in a metal."], "structure": {"cell": {"a": 4.139}, "sites": [["Cm", "1a", 0, 0, 0], ["Pd", "3c", 0, 0.5, 0.5]], "relaxed_in": "r²SCAN", "starting_structure": "a measured one from the Crystallography Open Database"}, "values": {"mean_charges_e": {"Cm": 1.41, "Pd": -0.47}, "mean_basin_volumes_Å3": {"Cm": 17.2, "Pd": 17.9}}, "ground_state": {"method": "r²SCAN", "program": "our DFT code", "energy_above_hull_meV_per_atom": 0, "magnetic_order": "antiferromagnetic"}, "run_times": {"this_property": ["Our DFT code, r²SCAN single point with Bader charges (8 atoms, 1,728 k-points, spin-polarised): 72 s on 16 vCPUs (AMD EPYC)."]}}